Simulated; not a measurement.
{"formula": "NiPt", "space_group": "P2/m", "property": "band gap", "method": {"name": "HSE06, without phonons or spin–orbit coupling", "program": "dft", "known_error": "In our tests HSE06 closed several narrow gaps, of up to 0.3 eV, and an optical one of 0.75 eV. A zero can also be false where the real crystal has a lower symmetry."}, "notes": ["The remaining notes are on the crystal's structure and ground state.", "r²SCAN can give a metal moments that are too large, or that the real one lacks, and can choose the wrong order."], "caution": "The crystal's structure or ground state is in some doubt; see the notes after the results.", "values": {"band_gap_eV": 0.0}, "measured": ["Measured on Pt0.5Ni0.5 (alloy, disordered fcc, Fm-3m): band gap 0 eV (a metal, no gap)."], "structure": {"cell": {"a": 4.618, "b": 5.378, "c": 6.446, "beta": 90.69}, "sites": [["Ni", "1a", 0, 0, 0], ["Ni", "1b", 0, 0.5, 0], ["Ni", "2j", 0.5, 0.2332, 0], ["Ni", "2m", 0.3307, 0, 0.6777], ["Pt", "2n", 0.3316, 0.5, 0.6865], ["Pt", "4o", 0.1705, 0.2446, 0.3189]], "relaxed_in": "r²SCAN", "starting_structure": "a calculated one from the Alexandria database"}, "ground_state": {"method": "r²SCAN", "program": "dft", "energy_above_hull_meV_per_atom": 30, "band_gap_eV": 0.0, "band_gap_with_spin_orbit_eV": 0.0, "magnetic_order": "antiferromagnetic"}, "notes_on_the_results": {"notes": ["The remaining notes are on the crystal's structure and ground state.", "The crystal lies 30 meV per atom above another structure of this formula, one from the Materials Project in space group P4/mmm."]}, "run_times": {"this_property": ["HSE06 single point with band energies (24 atoms, 60 k-points, bands at 16 k-points, spin-polarised): 4.7 min on 32 vCPUs (Intel Xeon).", "HSE06 single point (24 atoms, 60 k-points, spin-polarised): 3.6 min on 16 vCPUs (AMD EPYC).", "Together these used 3.5 vCPU-hours."]}}